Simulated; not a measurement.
{"formula": "MnPd5Bi", "space_group": "P4/mmm", "property": "magnetic ground state among collinear orders", "method": {"name": "r²SCAN", "program": "dft", "known_error": "On metals of V to Ni other than oxides and halides in our tests, it told rightly whether a magnet has a net moment or is an antiferromagnet in 82 of 96, made strong magnets' net moments 14% too large on average, and gave moments to 13 of 22 that have no magnetic order. Its competing phases and elements may have used any of our builds. Put on one zero, their energies agreed within 0.13 meV per atom in nine of ten, but about one magnetic run in fifty ended in another state."}, "notes": ["The moments are spins alone, and a site's is that within a sphere whose radius is about 0.4 of its atom's shortest bond.", "A label such as Pd1 counts that element's sites, in the structure's order.", "The values with spin–orbit coupling rest on a further run, with no atom moved and the spins started along c. All the others leave it out.", "The polarisation is averaged over about 0.1 eV.", "Moments that are too large can reverse the polarisation's sign, as they do in iron.", "In our tests r²SCAN made most magnetic metals' net moments too large, a few by over half. A weak moment can be several times too large, and even a large one may not be real."], "caution": "Some of these results are doubtful; see the notes after them.", "structure": {"cell": {"a": 3.975, "c": 7.655}, "sites": [["Mn", "1a", 0, 0, 0], ["Pd", "1c", 0.5, 0.5, 0], ["Pd", "4i", 0, 0.5, 0.2493], ["Bi", "1d", 0.5, 0.5, 0.5]], "relaxed_in": "r²SCAN", "starting_structure": "a calculated one from the Alexandria database"}, "values": {"magnetic_order": "ferromagnetic", "kind_of_order_is_decided_in_this_method": true, "net_moment_μB_per_formula_unit": 4.65, "magnetisation_T": 0.45, "site_moments_μB": {"Mn": 4.23, "Pd1": 0.13, "Pd2": 0.07}, "spin_polarisation_at_fermi_level_percent": 15, "with_spin_orbit": {"sizes_of_spin_moments_μB": {"Mn": 4.22}, "net_spin_moment_μB_per_formula_unit": 4.57}, "without_it_on_the_same_k_points": {"sizes_of_spin_moments_μB": {"Mn": 4.22}, "net_spin_moment_μB_per_formula_unit": 4.57}, "list_of_orders": [{"order": "parallel spins", "energy_meV_per_magnetic_atom": 0}, {"order": "spins opposed in none of the Mn–Mn pairs at 3.97 Å and half at 7.69 Å", "energy_meV_per_magnetic_atom": 9.5}, {"order": "spins opposed in half of the Mn–Mn pairs at 3.97 Å and all at 7.69 Å", "energy_meV_per_magnetic_atom": 10.9}, {"order": "spins opposed in none of the Mn–Mn pairs at 3.97 Å and all at 7.69 Å", "energy_meV_per_magnetic_atom": 18.6}, {"order": "spins opposed in all of the Mn–Mn pairs at 3.97 Å and all at 7.69 Å", "energy_meV_per_magnetic_atom": 24}]}, "ground_state": {"method": "r²SCAN", "program": "dft", "energy_above_hull_meV_per_atom": 17}, "notes_on_the_results": {"notes": ["By their coarse meshes of k-points, the list's energies can be several meV off.", "This is the lowest state found from seven collinear starts. The list's distances and energies, per Mn, are from rougher runs with fewer k-points, on the structure relaxed from parallel spins. With the full k-points, and relaxed only where that promised a gain, the best other state (spins opposed in half of the pairs at 3.97 Å and all at 7.69 Å) lies 16.3 meV per Mn higher. The list leaves out further states, from +25 up."]}}